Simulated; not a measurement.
{"formula": "(NH4)2C4N12", "space_group": "C2/m", "property": "refractive index and optical absorption", "method": {"name": "r²SCAN+rVV10 by independent particles, moved to HSE06's gap, without excitons, local fields, phonons or spin–orbit coupling", "program": "dft", "known_error": "In our tests on three crystals of molecules or rare-gas atoms the refractive index was 6 to 9% too high, partly because their relaxed cells are denser than the measured ones."}, "notes": ["Local fields, which are strong in a molecule or a molecular ion, would lower the index most along its bonds, and can halve the birefringence.", "The onsets rest on HSE06's gap, which is too narrow in such crystals, and leave out excitons, which lower a real edge and so take back much of that error, or reverse it. In our two tests, that gap lay 0.3 and 0.4 eV above the measured edge of absorption.", "Coordinates of k are in the reciprocal axes of the conventional cell."], "caution": "Some of these results are doubtful; see the notes after them.", "values": {"refractive_index_at_long_wavelengths": 1.78, "electronic_permittivity": 3.17, "refractive_index_at_589_nm": 1.83, "refractive_index_at_589_nm_by_polarisation": {"at 58° from c": 1.5, "along b": 1.83, "at 18° from a": 2.12}, "birefringence_at_long_wavelengths": 0.555, "birefringence_at_589_nm": 0.626, "abbe_number": 19, "onset_of_direct_absorption_at_1_per_μm_eV": 3.27, "onset_above_band_gap_eV": 0.06, "onset_of_direct_absorption_at_10_per_μm_eV": 4.12, "direct_absorption_at_589_nm_per_μm": 0, "efficiency_of_an_ideal_solar_cell_0.5_μm_thick_by_direct_absorption_percent": 0.6}, "structure": {"cell": {"a": 9.665, "b": 11.47, "c": 5.901, "beta": 130.32}, "sites": [["C", "4i", 0.0958, 0, 0.4223], ["C", "4i", 0.2012, 0, 0.3268], ["H", "8j", 0.0418, 0.3471, 0.909], ["H", "8j", 0.1064, 0.2422, 0.1574], ["N", "4g", 0, 0.2959, 0], ["N", "8j", 0.0491, 0.1041, 0.4599], ["N", "8j", 0.1641, 0.4424, 0.8245], ["N", "8j", 0.248, 0.4033, 0.7299]], "relaxed_in": "r²SCAN+rVV10", "starting_structure": "a calculated one from the Materials Cloud three-dimensional crystals database, as copied in the data set Massive Atomic Diversity"}, "ground_state": {"method": "r²SCAN+rVV10", "program": "dft", "energy_above_hull_meV_per_atom": 277, "magnetic_order": "none"}, "notes_on_the_results": {"notes": ["Every transition is moved up by 1.40 eV, which makes the least direct gap 3.27 eV, as in HSE06. The band gap in HSE06 is 3.21 eV, and without phonons nothing is absorbed between the two.", "The transition across r²SCAN+rVV10's least direct gap, at the zone-boundary point k = (0, 0, 0.5), is weak: its Kane energy 2|p|²/m is 0.01 eV, as a mean over polarisations. The first transition at that point whose mean Kane energy is 1 eV or more lies 1.42 eV higher.", "Some polarisation reaches 1 per μm at 3.27 eV, but from 3.39 to 4.02 eV none does, and only at 4.67 eV do they all. The first polarisation lies at 55° from c and the last along b, 90° apart. In between, the strongest absorption falls back to 0.00 per μm, at 3.51 eV.", "Up to 10 eV, the mean ε₂, smoothed by 0.1 eV, has 7 peaks, of which the lowest in energy and the most prominent are 0.76 at 4.2 eV, 8.4 at 4.8 eV, 3.6 at 7.1 eV and 4.0 at 7.7 eV.", "A weaker band lies below the main absorption, and the onset at 1 per μm may be either's.", "The remaining notes are on the crystal's structure and ground state.", "In our tests on crystals of molecules, so narrow a gap in r²SCAN+rVV10 was typically 25 to 40% narrower than HSE06's, which may itself be too narrow."]}, "run_times": {"this_property": ["HSE06 single point with band energies (26 atoms, 36 k-points, bands at 4 k-points): 13 s on 16 vCPUs (Intel Xeon).", "r²SCAN+rVV10 single point with independent-particle optics (26 atoms, 72 k-points, 36-point k-mesh for the optics, 109 bands, k·p interpolation between the k-points): 13 s on 16 vCPUs (Intel Xeon).", "r²SCAN+rVV10 single point with independent-particle optics (26 atoms, 72 k-points, 1 k-point for the optics, 34 empty bands): 15 s on 16 vCPUs (Intel Xeon).", "Together these used 11 vCPU-minutes."]}}